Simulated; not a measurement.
{"formula": "Ba(AsF6)2", "space_group": "P1", "property": "Seebeck coefficient against doping and temperature", "of": {"carriers": "electrons"}, "method": {"name": "Boltzmann equation at a constant relaxation time, on r²SCAN's bands with spin–orbit coupling and without rVV10", "program": "The DFT code and BoltzTraP2 26.3.1", "known_error": "In our only tests with gaps over 1 eV in r²SCAN, on three oxides and TiCoSb, whose gaps reach 2.2 eV, it fell short of all 14 measured coefficients, typically by a third. Our checks add no k-points between the lines that a note describes, so a value can occasionally be off by several times what they show, above all where many bands cross near an edge, as in a supercell."}, "notes": ["Each mass is that of one parabolic band with as many electrons and the same conductivity or Seebeck coefficient.", "The values without an axis are for grains of all orientations side by side. In so low a symmetry the axes are the conductivity's principal ones, which are found anew at each doping and temperature.", "While one sign of carrier conducts, the coefficient depends on how the relaxation time changes with energy, and not on its length. The second set of values has scattering in proportion to the density of states, which in doped crystals missed measurements by more, nearly always falling short, and sometimes had the wrong sign.", "The highest power factor is sought among the dopings of 10¹⁷ to 10²¹ per cm³ that give the coefficient the carriers' own sign, and leave the Fermi level within 0.5 eV of the gap.", "Doping only moves the Fermi level in the static crystal's bands, which is crude at 10²¹ per cm³. Phonon drag and polarons are left out, and whether the crystal can be so doped or so heated isn't calculated.", "The remaining notes are on the crystal's structure and ground state.", "The gap of a halide in r²SCAN+rVV10 is typically 25 to 35% too narrow, by our tests."], "values": {"net_doping_per_cm3": [1e+18, 1e+19, 1e+20, 1e+21], "seebeck_coefficient_microvolt_per_K": {"300 K": [-488, -293, -120, -25], "600 K": [-578, -381, -193, -51], "900 K": [-630, -432, -238, -76]}, "seebeck_coefficient_with_scattering_by_density_of_states_microvolt_per_K": {"300 K": [-440, -246, -82, -6], "600 K": [-526, -329, -144, -16], "900 K": [-575, -377, -185, -29]}, "seebeck_coefficient_by_axis_microvolt_per_K": {"best conducting": {"300 K": [-488, -293, -121, -32], "600 K": [-581, -384, -196, -60], "900 K": [-635, -437, -245, -84]}, "second": {"300 K": [-488, -293, -120, -32], "600 K": [-580, -382, -195, -59], "900 K": [-634, -437, -244, -83]}, "third": {"300 K": [-488, -292, -119, -6], "600 K": [-575, -377, -187, -25], "900 K": [-618, -420, -225, -52]}}, "conductivity_over_relaxation_time_1e18_per_ohm_m_s": {"300 K": [0.028, 0.28, 2.7, 19], "600 K": [0.026, 0.26, 2.5, 18], "900 K": [0.024, 0.23, 2.3, 17]}, "conductivity_over_relaxation_time_by_axis_1e18_per_ohm_m_s": {"best conducting": {"300 K": [0.029, 0.29, 2.8, 21], "600 K": [0.027, 0.27, 2.6, 21], "900 K": [0.025, 0.25, 2.4, 19]}, "second": {"300 K": [0.028, 0.28, 2.7, 21], "600 K": [0.026, 0.26, 2.5, 20], "900 K": [0.024, 0.24, 2.3, 19]}, "third": {"300 K": [0.027, 0.27, 2.6, 15], "600 K": [0.025, 0.25, 2.4, 14], "900 K": [0.022, 0.22, 2.1, 13]}}, "fermi_level_above_the_conduction_band_bottom_eV": {"300 K": [-0.08, -0.02, 0.07, 0.32], "600 K": [-0.22, -0.1, 0.04, 0.31], "900 K": [-0.38, -0.2, -0.01, 0.29]}, "conductivity_mass_in_electron_masses": {"300 K": [1.0, 1.0, 1.0, 1.5], "600 K": [1.1, 1.1, 1.1, 1.5], "900 K": [1.2, 1.2, 1.2, 1.7]}, "seebeck_mass_in_electron_masses": {"300 K": [0.96, 0.96, 0.97, 0.83], "600 K": [0.97, 0.97, 0.97, 0.86], "900 K": [0.96, 0.96, 0.95, 0.87]}, "highest_power_factor_over_relaxation_time_1e10_W_per_m_K2_s": {"300 K": 3.9, "600 K": 9.8, "900 K": 15}, "doping_at_that_power_factor_per_cm3": {"300 K": 8e+19, "600 K": 2e+20, "900 K": 3e+20}, "seebeck_coefficient_at_that_power_factor_microvolt_per_K": {"300 K": -135, "600 K": -150, "900 K": -161}, "gap_of_these_bands_eV": 6.45}, "structure": {"cell": {"a": 4.907, "b": 5.307, "c": 9.556, "alpha": 76.6, "beta": 74.54, "gamma": 62.52}, "sites": [["Ba", "1a", 0, 0, 0], ["As", "1a", 0.4859, 0.5433, 0.2646], ["As", "1a", 0.9002, 0.6747, 0.7371], ["F", "1a", 0.0508, 0.512, 0.9065], ["F", "1a", 0.1001, 0.8836, 0.7138], ["F", "1a", 0.0845, 0.7476, 0.2861], ["F", "1a", 0.2105, 0.407, 0.652], ["F", "1a", 0.4546, 0.4612, 0.0965], ["F", "1a", 0.4509, 0.2412, 0.3538], ["F", "1a", 0.5191, 0.8523, 0.1496], ["F", "1a", 0.5228, 0.6446, 0.4104], ["F", "1a", 0.5892, 0.9331, 0.8489], ["F", "1a", 0.6913, 0.4653, 0.7942], ["F", "1a", 0.7356, 0.8453, 0.5885], ["F", "1a", 0.8889, 0.3548, 0.2093]], "relaxed_in": "r²SCAN+rVV10", "starting_structure": "a guess, made by putting other elements into another crystal's structure, and relaxing or resizing it with learned potentials"}, "ground_state": {"method": "r²SCAN+rVV10", "program": "dft", "energy_above_hull_meV_per_atom": 0, "magnetic_order": "none"}, "notes_on_the_results": {"notes": ["The bands have a gap of 6.45 eV, against a gap of 6.45 eV without spin–orbit coupling.", "Within 0.3 eV of their bottom, the conduction bands have minima at Γ (one valley).", "The sums count the calculated bands' states within 1.2 eV of the band edges, with BoltzTraP2's limit on the Fermi function's argument (fd._FD_XMAX) set to 60. For the second set, our script finds the mean squared velocity at each energy in bins of 0.005 meV, on up to eight randomly shifted k-meshes.", "BoltzTraP2 interpolated the bands from 1,172 k-points that symmetry leaves distinct, and misses further points near the edges by about 1 meV. The crystal's lattice planes lie up to 9.1 Å apart, so each k-point near a band edge was put on a line of 16 across the zone, at right angles to those planes. As a check, the sums were repeated with lines of half as many, and with a Fourier series that is smoother from one line to the next, each time with other random shifts. That changes the given tables of Seebeck coefficients and conductivities by 2% or less, with a coefficient's size taken as at least 86 μV/K and at most 500."]}, "run_times": {"this_property": ["r²SCAN single point (15 atoms, 60 k-points): 22 s on 4 vCPUs (AMD EPYC).", "r²SCAN single point (15 atoms, 192 k-points): 12 s on 16 vCPUs (AMD EPYC).", "r²SCAN single point with band energies, 2 runs (15 atoms, 60 k-points): 9 s (bands at 52 k-points) and 17 s (bands at 176 k-points) on 16 vCPUs (AMD EPYC).", "r²SCAN+SOC single point with band energies, 2 runs (15 atoms, 60 k-points): 28 s (bands at 100 k-points) and 70 s (bands at 111 k-points) on 16 vCPUs.", "r²SCAN+SOC single point with band energies, 5 runs (15 atoms, 60 k-points): from 3.0 min (bands at 202 k-points) to 4.0 min (bands at 201 k-points) on 16 vCPUs (Intel Xeon), summing to 17 min.", "BoltzTraP2, band interpolation and Boltzmann transport, 3 runs (15 atoms, 38 bands): from 1.7 min (588 irreducible k-points) to 2.2 min (1,172 irreducible k-points) on 4 vCPUs (AMD EPYC), summing to 5.6 min.", "BoltzTraP2, band interpolation and search for valleys (15 atoms, 38 bands, 171 irreducible k-points): 2 s on 4 vCPUs (AMD EPYC).", "Together these used 5.5 vCPU-hours."]}}